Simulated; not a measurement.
{"formula": "Ba4YSbO8", "space_group": "Cmmm", "property": "surface energy and band edges", "of": {"face": "(0 1 0)", "termination": "O, with Ba2O at 0.24 Å beneath it as cut"}, "method": {"name": "r²SCAN on a slab, with HSE06 for the band edges that are marked so", "program": "dft", "known_error": "In our tests on ten faces, ionisation energies were on average 0.4 eV off in HSE06 and 0.8 in r²SCAN, and up to 1.1 and 1.7 too low (MgO), and seven faces' affinities 0.3 and 0.4 eV off on average, and up to 0.9 and 1.2; the surface energy is untested."}, "notes": ["The band edges are the crystal's own, and leave out the face's states in the gap.", "The cut breaks 11.3 Ba–O (2.52 to 2.72 Å) bonds per nm², for the two new faces together.", "The slab is bare and stoichiometric. A learned potential (PET-OMat) chose its cut and starting positions, from which r²SCAN relaxed it, with its middle held. A reconstruction may have been missed.", "The values leave out spin–orbit coupling.", "The remaining notes are on the crystal's structure and ground state.", "The gap in r²SCAN is typically 20 to 30% too narrow, by our tests."], "structure": {"cell": {"a": 5.933, "b": 13.514, "c": 5.962}, "sites": [["Ba", "4i", 0, 0.3528, 0], ["Ba", "4j", 0, 0.1482, 0.5], ["Y", "2a", 0, 0, 0], ["Sb", "2c", 0.5, 0, 0.5], ["O", "4i", 0, 0.1661, 0], ["O", "4j", 0, 0.3495, 0.5], ["O", "8o", 0.2616, 0, 0.2672]], "relaxed_in": "r²SCAN", "starting_structure": "a guess, made by putting other elements into another crystal's structure, and relaxing or resizing it with learned potentials", "slab": {"atoms": 42, "thickness_A": 20.3, "surface_cell": {"a": 5.93, "b": 5.96, "gamma": 90.0}}}, "values": {"surface_energy_J_per_m2": 0.62, "ionisation_energy_eV": 3.85, "electron_affinity_eV": 0.22, "ionisation_energy_hse06_eV": 4.56, "electron_affinity_hse06_eV": -0.13, "filled_surface_states_above_valence_top_eV": 0.2, "tensile_surface_stress_averaged_over_directions_N_per_m": 1.6, "outer_atoms_move_out_from_slab_middle_A": {"O": -0.02}}, "ground_state": {"method": "r²SCAN", "program": "dft", "energy_above_hull_meV_per_atom": 0, "magnetic_order": "none"}, "run_times": {"this_property": ["The learned potential PET-OMat, first guess at the structure, which DFT may not use (14 atoms): 9 s on 4 vCPUs (Intel Xeon).", "The learned potential PET-OMat, screening and relaxations of candidate slabs, 3 runs (at most 128 atoms): from 61 s (1 face) to 10 min (14 faces) on 16 vCPUs, summing to 13 min.", "r²SCAN relaxation in a fixed cell, 6 runs (cell with vacuum): from 8 s (28 atoms, 9 k-points, 5 steps) to 2.0 min (112 atoms, 4 k-points, 7 steps) on 16 vCPUs, summing to 4.0 min.", "r²SCAN single point, 5 runs: from 11 s (14 atoms, 4×4×4 k-mesh) to 38 s (28 atoms, 16 k-points, cell with vacuum) on 4 vCPUs (Intel Xeon), summing to 98 s.", "r²SCAN single point, 7 runs (cell with vacuum): from 12 s (42 atoms, 9 k-points) to 46 s (112 atoms, 6 k-points) on 16 vCPUs, summing to 2.8 min.", "r²SCAN single point with band energies, 3 runs (cell with vacuum): from 30 s (42 atoms, 16 k-points, bands at 28 k-points) to 96 s (70 atoms, 9 k-points, bands at 20 k-points) on 16 vCPUs, summing to 3.4 min.", "r²SCAN single point with band energies (14 atoms, 36 k-points, bands at 1 k-point): 9 s on 4 vCPUs (Intel Xeon).", "HSE06 single point with band energies (14 atoms, 36 k-points, bands at 1 k-point): 8 s on 16 vCPUs (AMD EPYC).", "HSE06 single point, 3 runs (cell with vacuum): from 18 s (28 atoms, 9 k-points) to 1.9 min (70 atoms, 2 k-points) on 16 vCPUs, summing to 3.7 min.", "Together these used 7.3 vCPU-hours.", "These runs were for 3 cuts of its faces together."]}}